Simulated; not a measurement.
{"formula": "BaGe(PO4)2", "space_group": "C2/m", "property": "Seebeck coefficient against doping and temperature", "of": {"carriers": "holes"}, "method": {"name": "Boltzmann equation at a constant relaxation time, on HSE06's bands with spin–orbit coupling, as our own script fitted them to its levels and r²SCAN's", "program": "The DFT code and BoltzTraP2 26.3.1"}, "notes": ["BoltzTraP2 interpolated the bands from 264 k-points that symmetry leaves distinct, and misses further points near the edges by about 1 meV.", "Each mass is that of one parabolic band with as many holes and the same conductivity or Seebeck coefficient.", "The values without an axis are for grains of all orientations side by side. In so low a symmetry the axes are the conductivity's principal ones, which are found anew at each doping and temperature.", "While one sign of carrier conducts, the coefficient depends on how the relaxation time changes with energy, and not on its length. The second set of values has scattering in proportion to the density of states, which in doped crystals missed measurements by more, nearly always falling short, and sometimes had the wrong sign.", "Doping only moves the Fermi level in the static crystal's bands, which is crude at 10²¹ per cm³. Phonon drag and polarons are left out, and whether the crystal can be so doped or so heated isn't calculated.", "The remaining notes are on the crystal's structure and ground state.", "The gap in r²SCAN is typically 20 to 30% too narrow, by our tests."], "caution": "Some of these results are doubtful; see the notes after them.", "structure": {"cell": {"a": 7.978, "b": 5.091, "c": 7.735, "beta": 95.07}, "sites": [["Ba", "2a", 0, 0, 0], ["Ge", "2c", 0, 0, 0.5], ["P", "4i", 0.3694, 0, 0.696], ["O", "4i", 0.2291, 0, 0.5493], ["O", "4i", 0.3174, 0, 0.8794], ["O", "8j", 0.0189, 0.253, 0.3244]], "relaxed_in": "r²SCAN", "starting_structure": "a measured one from the Crystallography Open Database"}, "values": {"net_doping_per_cm3": [1e+18, 1e+19, 1e+20, 1e+21], "seebeck_coefficient_microvolt_per_K": {"300 K": [684, 486, 291, 108], "600 K": [753, 555, 357, 162], "900 K": [788, 589, 391, 194]}, "seebeck_coefficient_with_scattering_by_density_of_states_microvolt_per_K": {"300 K": [619, 422, 235, 87], "600 K": [718, 520, 324, 139], "900 K": [760, 562, 364, 170]}, "seebeck_coefficient_by_axis_microvolt_per_K": {"best conducting": {"300 K": [698, 500, 304, 119], "600 K": [767, 568, 370, 174], "900 K": [798, 600, 401, 202]}, "second": {"300 K": [669, 471, 276, 92], "600 K": [729, 530, 332, 134], "900 K": [761, 562, 364, 166]}, "third": {"300 K": [659, 462, 268, 106], "600 K": [765, 567, 371, 192], "900 K": [830, 631, 434, 245]}}, "conductivity_over_relaxation_time_1e18_per_ohm_m_s": {"300 K": [0.012, 0.12, 1.2, 11], "600 K": [0.011, 0.11, 1.1, 10], "900 K": [0.0093, 0.093, 0.92, 8.6]}, "conductivity_over_relaxation_time_by_axis_1e18_per_ohm_m_s": {"best conducting": {"300 K": [0.02, 0.2, 2.0, 20], "600 K": [0.02, 0.2, 2.0, 19], "900 K": [0.018, 0.18, 1.8, 17]}, "second": {"300 K": [0.016, 0.15, 1.5, 13], "600 K": [0.012, 0.12, 1.1, 9.7], "900 K": [0.0087, 0.087, 0.86, 7.5]}, "third": {"300 K": [0.0016, 0.016, 0.16, 1.2], "600 K": [0.0013, 0.013, 0.13, 1.2], "900 K": [0.0013, 0.013, 0.13, 1.3]}}, "fermi_level_below_the_valence_band_top_eV": {"300 K": [-0.14, -0.08, -0.01, 0.07], "600 K": [-0.33, -0.21, -0.09, 0.05], "900 K": [-0.55, -0.37, -0.19, 0.01]}, "conductivity_mass_in_electron_masses": {"300 K": [2.3, 2.3, 2.3, 2.5], "600 K": [2.6, 2.6, 2.6, 2.8], "900 K": [3.0, 3.0, 3.1, 3.3]}, "seebeck_mass_in_electron_masses": {"300 K": [4.4, 4.4, 4.4, 4.0], "600 K": [3.7, 3.7, 3.7, 3.4], "900 K": [3.3, 3.3, 3.2, 3.0]}, "highest_power_factor_over_relaxation_time_1e10_W_per_m_K2_s": {"300 K": 15, "600 K": 26, "900 K": 32}, "doping_at_that_power_factor_per_cm3": {"300 K": 5e+20, "600 K": 8e+20, "900 K": 1e+21}, "seebeck_coefficient_at_that_power_factor_microvolt_per_K": {"300 K": 161, "600 K": 178, "900 K": 194}, "gap_of_these_bands_eV": 6.54}, "ground_state": {"method": "r²SCAN", "program": "dft", "energy_above_hull_meV_per_atom": 0, "magnetic_order": "none"}, "notes_on_the_results": {"notes": ["The bands are r²SCAN's, corrected by a fit to HSE06's own levels at 54 k-points. Near the edges the fit misses a point that is left out of it by about 3 meV, on average.", "The bands have a gap of 6.54 eV, against a gap of 5.34 eV in r²SCAN with spin–orbit coupling.", "Within 0.3 eV of their top, the valence bands have maxima at the zone-boundary point k = (1, 0, 0) (one valley), at the zone-boundary point k = (0, 0, 0.5) (one valley, 0.02 eV lower) and at Γ (one valley, 0.18 eV lower). Here k is in the reciprocal axes of the conventional cell. Valleys with a barrier of under 15 meV between them count as one.", "The highest power factor is sought among the dopings of 10¹⁷ to 10²¹ per cm³ that give the coefficient the carriers' own sign, and leave the Fermi level within 0.5 eV of the gap. At 900 K it is still rising at one of those limits."], "on_the_method": {"known_error": "In our only tests with gaps over 1 eV in r²SCAN, on three oxides and TiCoSb, whose gaps reach 2.2 eV, it fell short of all 14 measured coefficients, typically by a third."}}, "run_times": {"this_property": ["r²SCAN+SOC single point with band energies, 5 runs (12 atoms, 64 k-points): from 8 s (bands at 12 k-points) to 49 s (bands at 176 k-points) on 16 vCPUs (AMD EPYC), summing to 1.8 min.", "Gaussian-process model of a hybrid's correction to the bands, 3 runs: 1 to 3 s each on 4 vCPUs (AMD EPYC), summing to 6 s.", "HSE06+SOC single point with band energies, 2 runs (12 atoms, 30 k-points, light settings): 60 s (bands at 19 k-points) and 71 s (bands at 23 k-points) on 16 vCPUs (AMD EPYC).", "BoltzTraP2, band interpolation and Boltzmann transport (12 atoms, 7 bands, 264 irreducible k-points): 6 s on 4 vCPUs (AMD EPYC).", "BoltzTraP2, band interpolation and search for valleys (12 atoms, 7 bands, 264 irreducible k-points): 3 s on 4 vCPUs (AMD EPYC).", "Together these used 64 vCPU-minutes."]}}